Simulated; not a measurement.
{"formula": "MgCd7O8", "space_group": "P3m1", "property": "point defect", "of": {"defect": "interstitial Cd"}, "method": {"name": "HSE06 supercell at one k-point, with the atoms held where r²SCAN left them after a search in PBEsol, and corrected for its size", "program": "VASP 6.6.1, with our DFT code for the band gap and the permittivities, and pydefect 0.10.1 for the correction"}, "notes": ["Only its likeliest places were calculated, so a lower one may have been missed. Only the nearest neighbours are listed, so longer bonds may be left out.", "A shallow level's depth isn't the hybrid's own, since the model takes its mass and permittivity from the study in r²SCAN.", "The remaining notes are on the crystal's structure and ground state.", "The gap of an oxide of Zn, Cd, In or tetravalent Sn in r²SCAN is often half the real one."], "caution": "Some of these results are doubtful; see the notes after them.", "values": {"host_band_gap_eV": 1.46, "stable_charges": [2, 1, 0], "further_charges_may_be_stable": true, "transition_levels": [{"charges": "+2/+1", "above_valence_band_eV": 1.38, "below_conduction_band_eV": 0.08, "kind": "shallow donor"}, {"charges": "+1/0", "above_valence_band_eV": 1.44, "below_conduction_band_eV": 0.02, "kind": "shallow donor"}]}, "structure": {"cell": {"a": 7.184, "c": 5.597}, "sites": [["Mg", "1a", 0, 0, 0], ["Cd", "1b", "1/3", "2/3", 0.4919], ["Cd", "3d", 0.5026, 0.4974, 0.9916], ["Cd", "3d", 0.8376, 0.1624, 0.498], ["O", "1a", 0, 0, 0.3512], ["O", "1b", "1/3", "2/3", 0.8873], ["O", "3d", 0.5019, 0.4981, 0.3877], ["O", "3d", 0.8464, 0.1536, 0.8947]], "relaxed_in": "r²SCAN", "starting_structure": "a calculated one, made by putting other elements into a structure from the Materials Project or the Crystallography Open Database and relaxing it with the learned potential PET-OMat"}, "ground_state": {"method": "r²SCAN", "program": "our DFT code", "energy_above_hull_meV_per_atom": 89, "magnetic_order": "none"}, "notes_on_the_results": {"notes": ["Charges from +2 to 0 were calculated, in a supercell of 96 atoms whose images lie 11.2 Å apart. There, at one mean-value k-point, away from Γ, VASP relaxed six defect structures with PBEsol, and then, with r²SCAN, the best at each charge that the defect held. A relaxation stops, often at its first step in the second functional, once it is predicted to gain under 4 meV more in the first or 8 meV in the second, and that gain is counted. One that runs out of steps may have up to 50 meV left. The size correction (after Kumagai and Oba) uses a static permittivity of 9.7 to 11.0 by axis, from our DFT code's perturbation theory with r²SCAN. That functional gives this crystal a direct gap of only 0.51 eV, so the permittivity is a rough one, from a coarse k-mesh that avoids the points of high symmetry.", "VASP then ran HSE06 on two of the defect's structures and on the perfect cell, with the atoms held. Those are the states that were stable in r²SCAN or might become so, and the hybrid hasn't tested any other charge. The valence-band top is the perfect cell's highest level, moved by r²SCAN's step from its k-point to the true top, and the gap of 1.5 eV is HSE06's by our DFT code.", "As the Fermi level rises through the gap, the defect's charge goes from +2 to +1, then 0. (+2/+1) is shallow: no deeper state of its electron was found, and a hydrogen-like model with a calculated band mass of 0.15 free-electron masses binds it by roughly 0.079 eV. (+1/0) is shallow: no deeper state of its electron was found, and a hydrogen-like model with a calculated band mass of 0.15 free-electron masses binds it by roughly 0.02 eV. No negative state was found to be stable in the gap.", "Counting from the valence-band top, the study from r²SCAN's energies, in the same gap, has (+2/+1) shallow, about 0.079 eV from the conduction-band bottom by a hydrogen-like model; (+1/0) shallow, about 0.02 eV from the conduction-band bottom by a hydrogen-like model.", "At a charge of +2, it has 6 O at 2.25 to 2.44 Å, 1 Mg at 2.63 Å and 2 Cd at 2.71 Å.", "In HSE06 some of the charge is in a band at a charge of +1, so that state is left out.", "No run was made at a negative charge, since the search stops where PBEsol shows no level of the defect's own for more electrons, so such a state isn't ruled out.", "These further numbers aren't settled. A state at a charge of +1 isn't counted, since some of the charge is in a band. If it is counted, then by HSE06's own states, at +2 and +1, (+2/+1) lies 0.03 eV inside the conduction band. The energy of so spread an electron depends on the cell. At its one k-point, the perfect crystal's lowest empty level lies 0.68 eV above the conduction-band bottom, and the electron gains up to 0.09 eV by exchange with itself."], "on_the_method": {"known_error": "This sort of defect wasn't checked systematically, but donors' levels deeper than 0.1 eV were 0.3 eV from measured ones on average, and anion vacancies' 0.5 eV."}}, "run_times": {"this_property": ["Our DFT code, r²SCAN single point (16 atoms, 48 k-points): 10 s on 4 vCPUs (Intel Xeon).", "Our DFT code, HSE06 single point (16 atoms, 80 k-points): 66 s on 16 vCPUs (AMD EPYC).", "Our DFT code, r²SCAN single point with band energies (16 atoms, 96 k-points, bands at 4 k-points): 20 s on 4 vCPUs (AMD EPYC).", "Our DFT code, r²SCAN DFPT permittivity and Born charges with their ground state (16 atoms, 36 k-points): 3.5 min on 16 vCPUs (AMD EPYC).", "Our DFT code, r²SCAN DFPT Γ-point phonons with their ground state (16 atoms, 36 k-points): 27 min on 16 vCPUs (AMD EPYC).", "pydefect, finite-size charge corrections, 7 runs: 2 to 3 s each on 4 vCPUs, summing to 17 s.", "Its runs, timed or not, include those on the perfect crystal, and the semilocal search for the defect's structures."]}}